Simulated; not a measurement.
{"formula": "OsF5", "space_group": "P2_1/c", "property": "electric field gradients and quadrupole couplings", "method": {"name": "r²SCAN+rVV10", "program": "dft", "known_error": "These runs use the DFT code's usual PAW data, as the ground state did."}, "notes": ["The gradients are for atoms at rest. Vzz is the tensor's principal value of largest size. A coupling is the size of eQVzz/h, for the isotope's tabulated quadrupole moment Q (Stone, IAEA, INDC(NDS)-0833, 2021). A site's number counts its element's sites in the structure's order.", "Spin–orbit coupling is left out, which can move the gradients at and beside Os. In our tests it moved some heavy elements' by next to nothing, and Bi's in Bi₂Se₃ by over half.", "The gradients are those of the magnetic state, whose order, uneven filling of the orbitals or slight distortion can give a site a gradient or an asymmetry that the structure's symmetry forbids. Where it makes a site's atoms differ, the largest is given. An NQR line leaves out the hyperfine field of that order, which would split it.", "The gradient at Os depends on how its open d shell is filled, which spin–orbit coupling, left out here, can change. In our tests on four salts of Fe with nearly degenerate d orbitals, the splittings were mostly 1.6 to 3 times too large.", "The remaining notes are on the crystal's structure and ground state.", "Without a U, the gap in r²SCAN+rVV10 of a compound with moments on an open d shell can be several times too narrow.", "With spin–orbit coupling a gap in r²SCAN+rVV10 is usually too narrow, so it needn't be nearer the real one than the gap without.", "The magnetic orders were compared without spin–orbit coupling, which is strong on Os, and can change which is lowest.", "r²SCAN+rVV10 can choose the wrong magnetic order, or give one to a crystal that really has none."], "caution": "The crystal's structure or ground state is in some doubt; see the notes after the results.", "values": {"sites": {"Os1": {"Vzz_1e21_V_per_m2": -33.9, "asymmetry": 0.03, "Vzz_axis": "towards a neighbouring F", "isotope": "189Os", "quadrupole_coupling_size_MHz": 704, "highest_NQR_line_MHz": 352}, "Os2": {"Vzz_1e21_V_per_m2": -33.7, "asymmetry": 0.08, "Vzz_axis": "towards a neighbouring F", "isotope": "189Os", "quadrupole_coupling_size_MHz": 700, "highest_NQR_line_MHz": 350}, "F1": {"Vzz_1e21_V_per_m2": 12.9, "asymmetry": 0.02}, "F2": {"Vzz_1e21_V_per_m2": 17.1, "asymmetry": 0.16}, "F3": {"Vzz_1e21_V_per_m2": 16.1, "asymmetry": 0.3}, "F4": {"Vzz_1e21_V_per_m2": 17.0, "asymmetry": 0.17}, "F5": {"Vzz_1e21_V_per_m2": 15.6, "asymmetry": 0.35}, "F6": {"Vzz_1e21_V_per_m2": 12.9, "asymmetry": 0.05}, "F7": {"Vzz_1e21_V_per_m2": 12.9, "asymmetry": 0.03}, "F8": {"Vzz_1e21_V_per_m2": 17.0, "asymmetry": 0.16}, "F9": {"Vzz_1e21_V_per_m2": 13.0, "asymmetry": 0.03}, "F10": {"Vzz_1e21_V_per_m2": 17.4, "asymmetry": 0.15}}}, "structure": {"cell": {"a": 5.315, "b": 9.738, "c": 12.173, "beta": 99.02}, "sites": [["Os", "4e", 0.0023, 0.2426, 0.4974], ["Os", "4e", 0.3142, 0.5011, 0.7052], ["F", "4e", 0.022, 0.5776, 0.7468], ["F", "4e", 0.0949, 0.6677, 0.1406], ["F", "4e", 0.0977, 0.1606, 0.1443], ["F", "4e", 0.1957, 0.0945, 0.5496], ["F", "4e", 0.2073, 0.59, 0.5552], ["F", "4e", 0.2792, 0.1674, 0.9529], ["F", "4e", 0.2822, 0.6716, 0.9514], ["F", "4e", 0.3965, 0.0867, 0.3386], ["F", "4e", 0.415, 0.5799, 0.3505], ["F", "4e", 0.5011, 0.6542, 0.7503]], "relaxed_in": "r²SCAN+rVV10", "starting_structure": "a calculated one from the Materials Project"}, "ground_state": {"method": "r²SCAN+rVV10", "program": "dft", "energy_above_hull_meV_per_atom": 0, "magnetic_order": "ferrimagnetic", "kind_of_order_is_decided_in_this_method": false}, "notes_on_the_results": {"notes": ["By Löwdin's projections in the DFT code, Os1's d orbitals hold 5.39 electrons, and dxy + dx²−y² − (dxz + dyz)/2 − dz² is −0.07, with z along the axis of Vzz; Os2's d orbitals hold 5.39 electrons, and dxy + dx²−y² − (dxz + dyz)/2 − dz² is −0.06, with z along the axis of Vzz. These counts move charge from anions to cations, so they compare only between sites with like neighbours, and to about 0.03 electron. A positive imbalance makes Vzz more positive, but uneven p orbitals, which aren't counted, often outweigh it.", "We haven't compared a gradient at Os1 and Os2 with measurement, so the known error doesn't cover it.", "The remaining notes are on the crystal's structure and ground state.", "Its opposed Os moments are equal, as in an antiferromagnet, and it counts as ferrimagnetic only because no symmetry relates their sites.", "The ground state's band edges weren't searched for again with spin–orbit coupling, so its gap with that may be too wide."]}, "run_times": {"this_property": ["r²SCAN+rVV10 single point with electric field gradients (48 atoms, 72 k-points, spin-polarised): 2.0 min on 16 vCPUs (Intel Xeon).", "r²SCAN+rVV10 single point (48 atoms, 72 k-points, spin-polarised): 2.4 min on 16 vCPUs (Intel Xeon).", "Together these used 70 vCPU-minutes."]}}